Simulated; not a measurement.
{"formula": "BaZn2In", "space_group": "R3m", "property": "optical response and colour of a metal", "method": {"name": "r²SCAN", "program": "dft", "known_error": "In our tests on 21 metals, its reflectance near 633 nm missed the measured one by 4 percentage points in the median, but by 19 to 28 in copper, TiN and AuAl₂, and in an earlier test by 38 in VN."}, "notes": ["The spectrum is that of independent particles, without local fields or spin–orbit coupling. The free electrons' damping isn't calculated, but taken as 0.1 eV. The transitions between bands are smeared by 0.1 eV, and their lifetimes, which would smooth peaks and dips, are left out.", "A reflectance is a flat surface's at normal incidence, and the colour is that of its mirror reflection in daylight. They and ε are means over polarisations. The film is free-standing and has that mean ε, and the sunlight is AM1.5G. The sphere is far smaller than the wavelength, and a value for a range is a mean over photon energy. The dip is the lowest clear local minimum from 390 to 750 nm, and its place is only rough.", "The lowest plasmon is taken as the first energy at which ε₁ rises through zero with an ε₂ under 2, or under 5 if that zero is sharp. The strongest peak of energy loss can lie far higher. Over 8 eV ε₁ often grazes zero, so the plasmon can be many eV wide, and another zero could have counted. Its energy hasn't been tested against measurement."], "values": {"unscreened_plasma_energy_of_free_electrons_eV": 4.47, "least_unscreened_plasma_energy_over_polarisations_eV": 2.8, "polarisation_of_plasmon_and_onset": "across c", "lowest_plasmon_eV": 9.56, "interband_onset_eV": null, "reflectance_percent": {"450 nm": 49, "550 nm": 37, "633 nm": 56, "650 nm": 58}, "permittivity_at_633_nm": {"ε1": -4.1, "ε2": 6.3}, "dip_in_reflectance": {"wavelength_nm": 540, "reflectance_percent": 37}, "interband_ε2": {"0.5 eV": 44, "0.75 eV": 50, "1 eV": 24, "1.25 eV": 22, "1.5 eV": 16, "2 eV": 5.9, "3 eV": 12, "5 eV": 4.4}, "plasmonic_quality_−ε1/ε2_at_633_nm": 0.65, "colour_CIELAB": {"L*": 71, "a*": 14, "b*": -7, "C*": 16}, "sunlight_absorbed_by_an_opaque_piece_percent": 42, "daylight_through_a_10_nm_film_percent": 46, "width_of_hyperbolic_range_eV": 0.21, "absorption_of_a_small_sphere_in_water_um2_per_um3": {"400 to 700 nm": 17, "700 to 1350 nm": 7.4}, "mean_interband_ε2_from_800_to_2500_nm": 30}, "structure": {"cell": {"a": 4.469, "c": 18.954}, "sites": [["Ba", "3a", 0, 0, 0], ["Zn", "3a", 0, 0, 0.1984], ["Zn", "3a", 0, 0, 0.5319], ["In", "3a", 0, 0, 0.798]], "relaxed_in": "r²SCAN", "starting_structure": "a calculated one from the Alexandria database"}, "ground_state": {"method": "r²SCAN", "program": "dft", "energy_above_hull_meV_per_atom": 120, "magnetic_order": "none"}, "notes_on_the_results": {"notes": ["The free electrons' plasma energy is 4.47 eV (5.1 across c and 2.8 along c). The plasmon is given for light polarised across c, where the crystal conducts best. That polarisation's ε₁ first rises through zero at 2.26 eV, but with an ε₂ of 8.5 that is too damped to count as a plasmon. The lowest zero that is sharp, or has little loss, is the plasmon at 9.56 eV.", "Up to 8 eV, the mean ε₂ of the transitions between bands has a local peak of 15 at 2.7 eV. For light polarised across c, the ε₂ of the transitions between bands is already over 1 at 0.3 eV, the lowest energy that is looked at, so no onset is given. A clear window, in which it stays under 1 just above the plasmon, is looked for only where the plasmon lies under 5 eV.", "At 633 nm, by axis, ε is −9.2 + 6.9i across c and 6.2 + 5.2i along c. Depending on the polarisation, it reflects 71% across c and 26% along c, a contrast of 45 points.", "Between 0.5 and 5 eV, a small sphere of it in water absorbs with its most prominent peak at 2.12 eV, where its cross-section for each volume is 26 μm² per μm³ and ε is −3.6 + 6.7i for the polarisation that absorbs most. By 5 eV that cross-section has risen further, to 136. The sphere's plasmon needs ε₁ near −3.5 and a small ε₂.", "From 1.82 eV to 2.03 eV the crystal is hyperbolic: ε₁ is negative for one polarisation and positive for another, and in both larger in size than ε₂. The loss matters least at 1.99 eV, where ε is −8.1 + 6.6i across c and 6.5 + 5.4i along c. Its lower end is set by the positive ε₁, and just beyond it ε is 4.5 + 4.6i along c. Its upper end is set by the negative ε₁, and just beyond it ε is −6.3 + 6.4i across c."]}, "run_times": {"this_property": ["r²SCAN single point with independent-particle optics (4 atoms, 675 k-points, 60 bands, k·p interpolation between the k-points): 68 s on 4 vCPUs (Intel Xeon)."]}}